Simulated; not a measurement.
{"formula": "Ba2MgBiAs", "space_group": "Cmc2_1", "property": "effective masses", "method": {"name": "r²SCAN+rVV10 without spin–orbit coupling or phonons, as the bare bands' conductivity masses, averaged over each edge's carriers at 300 K", "program": "The DFT code and BoltzTraP2 26.3.1", "known_error": "Without spin–orbit coupling, masses in compounds of Tl, Pb, Bi, Po or At can be far off, and in our tests on two lead chalcogenides were about four times the measured ones or more."}, "notes": ["A carrier's mass is the harmonic mean over directions.", "The distance to the next band is the least at one k-point, among the states within 0.1 eV of the edge.", "Spin–orbit coupling on its heavy atoms can change the masses markedly.", "The remaining notes are on the crystal's structure and ground state.", "The ground state's two gaps alone don't show whether spin–orbit coupling has inverted the bands.", "Without spin–orbit coupling, the gap in r²SCAN+rVV10 of a compound of Pb, Bi or Po can be far wider than the real one, as it is in PbTe and Bi₂Te₃.", "With spin–orbit coupling a gap in r²SCAN+rVV10 is usually too narrow, unless the bands are inverted, so it needn't be nearer the real one than the gap without."], "caution": "Some of these results are doubtful; see the notes after them.", "structure": {"cell": {"a": 4.736, "b": 17.723, "c": 8.577}, "sites": [["Ba", "4a", 0, 0.041, 0], ["Ba", "4a", 0, 0.2171, 0.3622], ["Mg", "4a", 0, 0.404, 0.153], ["Bi", "4a", 0, 0.4322, 0.7996], ["As", "4a", 0, 0.1644, 0.726]], "relaxed_in": "r²SCAN+rVV10", "starting_structure": "a calculated one from the Open Quantum Materials Database"}, "values": {"electron_mass_mₑ": 0.22, "electron_masses_by_direction_mₑ": {"along c": 0.19, "along a": 0.23, "along b": 0.26}, "electron_density_of_states_mass_mₑ": 0.21, "effective_density_of_conduction_states_at_300_K_per_cm3": 2.3e+18, "conduction_bottom_at": "Γ", "distance_to_the_next_conduction_band_eV": 0.47, "hole_mass_mₑ": 0.44, "hole_masses_by_direction_mₑ": {"along a": 0.19, "along c": 1.2, "along b": 1.6}, "hole_density_of_states_mass_mₑ": 0.63, "effective_density_of_valence_states_at_300_K_per_cm3": 1.3e+19, "valence_top_at": "Γ", "distance_to_the_next_valence_band_eV": 0.37}, "ground_state": {"method": "r²SCAN+rVV10", "program": "dft", "energy_above_hull_meV_per_atom": 23, "magnetic_order": "none"}, "notes_on_the_results": {"notes": ["Spin–orbit coupling may invert these bands, which would make these masses false."]}, "run_times": {"this_property": ["r²SCAN+rVV10 single point with band energies, 6 runs (10 atoms, 80 k-points): from 13 s (bands at 37 k-points) to 32 s (bands at 320 k-points) on 16 vCPUs (AMD EPYC), summing to 2.2 min.", "BoltzTraP2, band interpolation and Boltzmann transport (10 atoms, 5 bands, 437 irreducible k-points): 10 s on 4 vCPUs (Intel Xeon).", "Together these used 36 vCPU-minutes."]}}